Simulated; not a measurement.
{"step": "Rh(C2H4)2(acac)* + O* → Rh(C2H4)2* + CH3C(O)2CHC(CH3)O*", "covered_by": "O*, 14 in the cell, or 7.9 a nm²", "abbreviations": {"acac": "acetylacetonate, C5H7O2"}, "face": "Rh(211)", "about": "Part of a network of reactions for the thermal atomic layer deposition of Rh on itself. The slab was cut from the crystal at rev-vdW-DF2's lattice (a = 3.811 Å), and is 8.4 Å thick, with its lowest 50% of atoms held. It has (111) terraces three atoms wide, between (100) steps. In rev-vdW-DF2's tests of this slab with Cl, CO and an adatom, a finer k-mesh than the energies' moved an energy of adsorption by up to 0.02 eV (1.3%), a wider cell (where the site was the same) by 0.006 eV (0.4%), and more held layers by 0.03 eV (1.7%), where the percentages are of those energies' mean size. The clean slab has no moment in rev-vdW-DF2, but r²SCAN+rVV10 has a magnetic state that is 2 meV an atom lower, which isn't used.", "method": "Plane-wave PAW DFT in our DFT code. rev-vdW-DF2 made the structures and vibrations, from starts that learned potentials proposed, and r²SCAN+rVV10, optB88-vdW and RPBE are single points on those structures. optB88-vdW is close kin to rev-vdW-DF2, so their agreement shows little. RPBE has no dispersion, so it binds large fragments too weakly, to the slab and to each other. A star marks what is adsorbed. Energies are electronic, with no zero-point energy unless they say so. PET-MAD ran with D3 dispersion. The slab is Rh120, with its lowest 60 atoms held, in a cell of 1.78 nm² by 27.5 Å, with a dipole correction. Its k-mesh is 2×2 shifted for structures and 2×2 shifted for energies, which are extrapolated from a Gaussian smearing of 0.2 eV. Each energy had a search for lower electronic states. rev-vdW-DF2's also tested for a magnet, and the other methods have spin only where it found one. In a bond or a structure the slab's atoms are marked (s) and the layer's (l), and z is from the slab's highest atom under the layer alone. Atoms count as bonded within 1.22 times the sum of their covalent radii plus 0.1 Å, and hollows of different stacking aren't told apart. Wavenumbers are with the slab held still, so by the reduced mass the stretch of a bond to one of its atoms is too low, by up to about half where that atom is much the lighter. The layer is held still too, so the stretch of a heavy atom's bond to one of its light atoms can be several times too low. The layer's copies are spectators, and whatever the equation names is added to them. Every structure has that same count, which stay whole on the slab but are arranged anew, and its energy is taken against the layer alone, as its own search arranged it, which needn't be the lowest way. What is added can squeeze the spectators into the rest of a small cell, which can cost more than on a wide face at this coverage. Only a metal atom that is added, bare or in a complex, may bond to spectators, and not if one of its ligands is their like. Any other bond to one counts as another species, and so as another step. Whether such a layer would form, or last at a process's temperature, isn't tested here. Each reactant and product is at its lowest found, in a cell of its own with the whole layer. But Rh(C2H4)2(acac)* was sought by landing the free molecule, so a lower form may lie behind a barrier. A path may pass through such a form, and the values still count from the given one.", "the_layer_alone_in_rev-vdW-DF2": {"copies_by_their_bonds": {"O to 3 Rh": 13, "O to 2 Rh": 1}}, "search": "The learned potential PET-MAD began 64 scans, and refined the lowest. DFT tried 2 of its lowest paths, and a lower one may exist. Moves between sites, of the spectators too, are taken to be faster than the step.", "known_errors": ["Against 15 barriers of small molecules on Ru, Rh, Ir and NiAl, derived from measurements (three are those of functionals that match molecular beams, one of them RPBE), the mean absolute error was 0.41 eV (46% of the mean size) in rev-vdW-DF2, 0.50 (55%) in r²SCAN+rVV10, 0.35 (39%) in optB88-vdW and 0.16 (18%) in RPBE. On average rev-vdW-DF2 put the 7 from the gas 0.56 eV (77%) too low, the 5 splittings on the surface 0.29 eV (31%) too low and the 3 recombinations 0.28 eV (22%) too high. In rev-vdW-DF2, 29 differences between them of over 0.2 eV (0.87 on average) were 58% off, and 86% had the right sign. So rev-vdW-DF2 missed our pass mark (0.2 eV and 25%, with differences under 50% off and 85% right in sign). RPBE met it. Trends between faces are barely tested. No measured case had a halogen, a precursor or a large ligand, or was on Mo or a silicide.", "In all 26 whole reactions that were checked against tabulated enthalpies (of metal halides, carbonyls and RuO₄), all four methods put the way from the gaseous precursor to the film too far uphill, by a mean 1.6 to 1.9 eV a molecule (47% to 57% of the mean size). Their spread doesn't show this error, and how it's shared among the steps is unknown.", "That check is of clean faces. Among spectators only two values were checked, water's binding among O on Ru and CO's barrier to burning among O on Rh (with 0.44 of a layer, against the measured 0.5), and the mean absolute error was 0.18 eV (20% of the mean size) in rev-vdW-DF2, 0.33 (37%) in r²SCAN+rVV10, 0.18 (21%) in optB88-vdW and 0.27 (30%) in RPBE. These are too few for a pass.", "A lower arrangement may exist. A fragment that is no step's reactant has seldom had such a start.", "Of 161 random states and tops on covered faces, a search twice as long from another seed found one lower by over 0.1 eV for 29 (18%), by 1.12 eV at most, and only a higher one for 25. It found one for 1 of the 2 that had none.", "In 14 random cases with no spin in the narrower cells, VASP's r²SCAN+rVV10 gave the saddles' heights over their two ends within 0.008 eV of this program's on average (1.0% of their mean size), and 0.04 eV at worst."], "outcome": "On the lowest proposed path DFT couldn't converge this step's saddle, so the barrier is only an estimate, which may be too high or too low. The top is no stationary point: DFT relaxed it with its reacting coordinates held where PET-MAD's path was highest, and with springs on any other bond within the adsorbate that was about to part. Its distances from the slab were held too, as a first relaxation slid away from that point or was otherwise unsound. ", "in_rev-vdW-DF2": {"apart": {"Rh(C2H4)2(acac)*": "C to 1 Rh", "O*": "O to 3 Rh"}, "at_the_top": {"bonds_to_the_slab_Å": {"Rh1–Rh(s)": [2.82, 2.97], "C20–Rh(s)": [2.19], "O27–Rh(s)": [2.17], "O28–Rh(s)": [1.94, 1.97, 2.05]}, "own_bonds_Å": {"Rh1–C2": 2.13, "Rh1–C5": 2.14, "C2–C5": 1.41, "Rh1–C8": 2.11, "Rh1–C11": 2.09, "C8–C11": 1.42, "C14–C18": 1.5, "C18–O19": 1.26, "C18–C20": 1.46, "C20–C22": 1.45, "C22–C23": 1.5, "C22–O27": 1.27}, "bader_charge_e": -0.48, "bader_charges_e": {"Rh1": 0.52, "C2": -0.06, "C5": -0.07, "C8": -0.08, "C11": -0.07, "C14": 0.01, "C18": 0.86, "O19": -1.12, "C20": -0.14, "C22": 0.8, "C23": 0.0, "O27": -1.09, "O28": -0.75}, "work_function_eV": {"the_layer_alone": 5.82, "with_it": 4.6}, "wavenumbers_cm-1": "43i 36 52 60 79 96 97 104 124 128 135 142 164 174 191 205 224 244 265 304 372 378 407 417 419 438 479 491 492 506 533 580 634 683 723 794 804 842 863 885 902 911 951 968 970 983 991 992 997 1007 1171 1175 1183 1190 1199 1215 1327 1341 1357 1394 1406 1407 1412 1413 1422 1462 1471 1482 1513 2932 2933 2943 2992 3004 3014 3023 3024 3029 3051 3060 3061 3105 3109 3127", "to_the_nearest_spectators_Å": ["H10–O(l) 2.37", "O28–O(l) 2.42", "H25–O(l) 2.61"]}}, "notes": ["Rh(C2H4)2(acac)* is bound differently on the clean face (Rh to 2 Rh; C to 1 Rh (×3); H to 1 Rh; O to 1 Rh (×2)), so the two faces' values are of unlike states.", "Some of the clean face's values are from a cell of another width.", "The clean face's top is no saddle."], "doubts": ["Some of these results are doubtful; see the notes after them."], "notes_on_the_results": {"doubts": ["Rh(C2H4)2(acac)*, with the layer, moves an atom of the slab by about 0.85 Å, so it doesn't simply lie on the face as that was cut."]}, "run_times": ["a search for a fragment's layers with the learned potential PET-MAD (160 atoms): 5,590 s on 16 vCPUs (Intel Xeon).", "anneals by molecular dynamics, and relaxations with a learned potential, and not DFT (134 atoms): 45 s on one shared H100.", "relaxations with a learned potential, and not DFT (134 atoms): 1 s on one shared H100.", "rev-vdW-DF2 relaxation of a slab in our DFT code, 4 runs (134 atoms): 206 to 1,100 s each on 16 vCPUs (AMD EPYC, Intel Xeon).", "rev-vdW-DF2 single point on a slab in our DFT code, with a search for lower electronic states, 4 runs (134 to 162 atoms): 84 to 604 s each on 16 vCPUs (AMD EPYC).", "a search for a fragment's poses with the learned potential PET-MAD (147 atoms): 2,095 s on 16 vCPUs (AMD EPYC).", "a search for a step's saddles with the learned potential PET-MAD, 2 runs (148 to 162 atoms): 6,578 to 11,348 s each on 16 vCPUs (AMD EPYC, Intel Xeon).", "a search for a fragment's poses among spectators with the learned potential PET-MAD (161 atoms): 3,212 s on 16 vCPUs (AMD EPYC).", "rev-vdW-DF2 search for a saddle and its ends in our DFT code, with the learned potential PET-MAD choosing the steps (162 atoms): 27,091 s on 16 vCPUs (Intel Xeon).", "r²SCAN+rVV10 single point on a slab in our DFT code, with a search for lower electronic states, 2 runs (134 to 162 atoms): 533 to 945 s each on 16 vCPUs (Intel Xeon).", "optB88-vdW single point on a slab in our DFT code, with a search for lower electronic states, 2 runs (134 to 162 atoms): 98 to 206 s each on 16 vCPUs (AMD EPYC, Intel Xeon).", "RPBE single point on a slab in our DFT code, with a search for lower electronic states, 2 runs (134 to 162 atoms): 69 to 131 s each on 16 vCPUs (AMD EPYC, Intel Xeon).", "rev-vdW-DF2 relaxation of a held top in our DFT code, with the learned potential PET-MAD choosing the steps (162 atoms): 400 s on 16 vCPUs (Intel Xeon).", "rev-vdW-DF2 force constants of an adsorbate by finite differences in our DFT code, 5 runs (162 atoms): 1,566 to 2,966 s each on 16 vCPUs (AMD EPYC, Intel Xeon)."]}